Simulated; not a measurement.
{"formula": "Ba5Se4S", "space_group": "Immm", "property": "point defect", "of": {"defect": "F on Se's site", "site": ["Se", "4j", 0.5, 0, 0.3016]}, "method": {"name": "HSE06 supercell at one k-point, with the atoms held where r²SCAN+rVV10 left them after a search in PBEsol, and corrected for its size", "program": "VASP 6.6.1, with our DFT code for the band gap and the permittivities, and pydefect 0.10.1 for the correction"}, "notes": ["Charges from +1 to −1 were calculated, in a supercell of 50 atoms whose images lie 11.4 Å apart. There, at one mean-value k-point, away from Γ, VASP relaxed eleven defect structures with PBEsol, and then, with r²SCAN+rVV10, the best at each charge that the defect held. A relaxation stops, often at its first step in the second functional, once it is predicted to gain under 4 meV more in the first or 8 meV in the second, and that gain is counted. One that runs out of steps may have up to 50 meV left. The size correction (after Kumagai and Oba) uses a static permittivity of 12.1 to 12.5 by axis. Of two sites it is on the one that is lowest at a charge of +1, by 0.05 eV in PBEsol. Its other charges were started only there, and on another site its levels may differ.", "Only the nearest neighbours are listed, so longer bonds may be left out.", "The remaining notes are on the crystal's structure and ground state.", "The gap in r²SCAN+rVV10 is typically 20 to 30% too narrow, by our tests."], "caution": "Some of these results are doubtful; see the notes after them.", "values": {"host_band_gap_eV": 2.84, "stable_charges": [1, 0], "transition_levels": [{"charges": "+1/0", "above_valence_band_eV": 2.8, "below_conduction_band_eV": 0.04, "kind": "shallow donor"}]}, "structure": {"cell": {"a": 4.64, "b": 6.57, "c": 23.216}, "sites": [["Ba", "2a", 0, 0, 0], ["Ba", "4i", 0, 0, 0.2007], ["Ba", "4i", 0, 0, 0.4036], ["Se", "4j", 0.5, 0, 0.0996], ["Se", "4j", 0.5, 0, 0.3016], ["S", "2d", 0.5, 0, 0.5]], "relaxed_in": "r²SCAN+rVV10", "starting_structure": "a calculated one from the Alexandria database"}, "ground_state": {"method": "r²SCAN+rVV10", "program": "our DFT code", "energy_above_hull_meV_per_atom": 4, "magnetic_order": "none"}, "notes_on_the_results": {"notes": ["VASP then ran HSE06 on two of the defect's structures and on the perfect cell, with the atoms held. Those are the states that were stable in r²SCAN or might become so, and the hybrid hasn't tested any other charge. The valence-band top is the perfect cell's highest level, moved by r²SCAN's step from its k-point to the true top, and the gap of 2.8 eV is HSE06's by our DFT code.", "As the Fermi level rises through the gap, the defect's charge goes from +1 to 0. (+1/0) is shallow: no deeper state of its electron was found, and a hydrogen-like model with a calculated band mass of 0.4 free-electron masses binds it by roughly 0.036 eV. No negative state was found to be stable in the gap.", "Counting from the valence-band top, the study from r²SCAN+rVV10's energies, in the same gap, has (+1/0) shallow, about 0.036 eV from the conduction-band bottom by a hydrogen-like model.", "At a charge of +1, it has 3 Ba at 2.73 to 2.79 Å, where Se had 6 Ba at 3.29 to 3.31 Å (of which 3 Ba are now 3.91 to 4.06 Å away), and lies 0.9 Å off the site.", "In HSE06 some of the charge is in a band at a charge of 0, so that state is left out.", "At a charge of −1 the extra electrons spread widely from each of the search's usual starting structures that settled in PBEsol, whose conduction band lies too low. So four distorted starting structures were relaxed again at a k-point where that band lies 0.53 eV higher. None gave a settled structure with those electrons localised in the gap. A DX centre isn't ruled out.", "These further numbers aren't settled. A state at a charge of 0 isn't counted, since some of the charge is in a band. If it is counted, then by HSE06's own states, at +1 and 0, (+1/0) lies 0.04 eV inside the conduction band. The energy of so spread an electron depends on the cell. At its one k-point, the perfect crystal's lowest empty level lies 0.24 eV above the conduction-band bottom, and the electron gains up to 0.07 eV by exchange with itself.", "A shallow level's depth isn't the hybrid's own, since the model takes its mass and permittivity from the study in r²SCAN. HSE06 often makes so wide a gap too narrow, by a few tenths of an eV or, in the widest, by over 2 eV, so levels may lie further from one edge or both than is given, and one just inside the true gap may be missed."], "on_the_method": {"known_error": "Twenty donors' levels were 0.13 eV from measured ones on average, but the eight deeper than 0.1 eV were 0.3 off and the worst 1.2."}}, "run_times": {"this_property": ["Our DFT code, r²SCAN single point, 2 runs (10 atoms): 9 s (25 k-points) and 16 s (120 k-points) on 4 vCPUs (AMD EPYC).", "Our DFT code, r²SCAN single point with band energies, 2 runs (10 atoms, 25 k-points): 10 s (bands at 13 k-points) and 20 s (bands at 59 k-points) on 4 vCPUs (AMD EPYC).", "Our DFT code, HSE06 single point with band energies (10 atoms, 25 k-points, bands at 4 k-points): 1.9 min on 16 vCPUs (Intel Xeon).", "Our DFT code, r²SCAN single point with band energies (10 atoms, 64 k-points, bands at 4 k-points): 31 s on 4 vCPUs (Intel Xeon).", "Our DFT code, r²SCAN DFPT Γ-point phonons, permittivity and Born charges with their ground state (10 atoms, 40 k-points, further k-points of its own for the field's response): 61 s on 16 vCPUs (Intel Xeon).", "pydefect, finite-size charge corrections, 11 runs: 2 to 3 s each on 4 vCPUs (AMD EPYC), summing to 27 s.", "Its runs, timed or not, include those on the perfect crystal, and the semilocal search for the defect's structures."]}}